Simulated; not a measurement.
{"formula": "MgPt2", "space_group": "Pnma", "property": "plasma frequency and Fermi velocity", "method": {"name": "r²SCAN", "program": "The DFT code and BoltzTraP2 26.3.1", "known_error": "In our tests on 28 metals, its plasma frequencies missed the measured ones by 13% in the median and were mostly too high, most of all in the magnets Fe and FeSn, at 1.7 and 2.6 times the measured."}, "notes": ["BoltzTraP2 interpolated the bands from 486 irreducible k-points. The sums over the Fermi surface are at 300 K, without spin–orbit coupling. The plasma frequency is Drude's, unscreened. All electrons are taken to have one mean free path λ, which isn't calculated. Correlations that make electrons heavier are left out."], "values": {"plasma_frequency_eV": 3.66, "rms_fermi_velocity_1e5_m_per_s": 4.27, "resistivity_times_mean_free_path_1e-16_ohm_m2": 17.8, "lowest_plasma_frequency_eV": 3.53, "highest_plasma_frequency_eV": 3.84, "resistivity_times_mean_free_path_along_best_axis_1e-16_ohm_m2": 16.0, "resistivity_times_mean_free_path_along_worst_axis_1e-16_ohm_m2": 21.4}, "structure": {"cell": {"a": 5.54, "b": 3.985, "c": 8.35}, "sites": [["Mg", "4c", 0.14, 0.25, 0.0942], ["Pt", "4c", 0.1118, 0.25, 0.7587], ["Pt", "4c", 0.1285, 0.25, 0.4207]], "relaxed_in": "r²SCAN", "starting_structure": "a calculated one from the Alexandria database"}, "ground_state": {"method": "r²SCAN", "program": "dft", "energy_above_hull_meV_per_atom": 18, "magnetic_order": "none"}, "notes_on_the_results": {"notes": ["The plasma frequency is 3.84 eV along a, 3.61 along c and 3.53 along b, with a root mean square of 3.66. On their own k-mesh, these sums have 0.43 states per eV and atom at the Fermi level.", "The resistivity times λ is 16.0 × 10⁻¹⁶ Ω m² along a, 16.8 along b and 21.4 along c, with a harmonic mean of 17.8.", "The remaining notes are on the crystal's structure and ground state.", "Another structure of this formula, one from Alexandria in space group I4_1/amd, lies 18 meV per atom below the crystal."]}, "run_times": {"this_property": ["r²SCAN single point with band energies, 5 runs (12 atoms, 240 k-points): from 10 s (bands at 84 k-points) to 32 s (bands at 320 k-points) on 16 vCPUs (Intel Xeon), summing to 1.7 min.", "BoltzTraP2, band interpolation and Boltzmann transport, 3 runs (12 atoms, 8 bands): from 4 s (84 irreducible k-points) to 5 s (486 irreducible k-points) on 4 vCPUs (AMD EPYC), summing to 14 s.", "Together these used 29 vCPU-minutes."]}}